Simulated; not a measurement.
{"formula": "CaMo2O4", "space_group": "Pnma", "property": "magnetic ground state among collinear orders", "method": {"name": "r²SCAN+U (U = 2.7 eV on Mo)", "program": "dft", "known_error": "On oxides and halides with a U in our tests, it told rightly whether a magnet has a net moment or is an antiferromagnet in 158 of 184, missed measured ordered moments by 0.3 μB on average, and gave an order to 10 of 11 that really have none. Its competing phases and elements may have used one too. Put on one zero, their energies agreed within 0.13 meV per atom in nine of ten, but about one magnetic run in fifty ended in another state."}, "notes": ["The moments are spins alone, and a site's is that within a sphere whose radius is about 0.4 of its atom's shortest bond. That holds only a third to three quarters of a 4d or 5d ion's spin.", "A label such as Mo1 counts that element's sites, in the structure's order.", "The gap in r²SCAN+U may be too narrow, but a U on Mo or W can also open a gap in a crystal that is really a metal."], "caution": "Some of these results are doubtful; see the notes after them.", "values": {"magnetic_order": "antiferromagnetic", "kind_of_order_is_decided_in_this_method": true, "net_moment_μB_per_formula_unit": 0.0, "site_moments_μB": {"Mo1": [1.66, -1.66], "Mo2": [1.67, -1.67]}, "list_of_orders": [{"order": "spins opposed in 3/4 of the Mo2–Mo2 pairs at 3.20 Å, half of the Mo1–Mo2 pairs at 3.81 Å, none at 5.05 Å, all at 5.41 Å and none at 5.74 Å", "energy_meV_per_magnetic_atom": -97}, {"order": "spins opposed in 3/4 of the Mo2–Mo2 pairs at 3.20 Å, half of the Mo1–Mo2 pairs at 3.81 Å, none at 5.05 Å, none at 5.41 Å and none at 5.74 Å", "energy_meV_per_magnetic_atom": -97}, {"order": "the ground state's order (spins opposed in 3/4 of the Mo2–Mo2 pairs at 3.20 Å, half of the Mo1–Mo2 pairs at 3.81 Å, none at 5.05 Å, none at 5.41 Å and all at 5.74 Å)", "energy_meV_per_magnetic_atom": -97}, {"order": "parallel spins", "energy_meV_per_magnetic_atom": 0}]}, "structure": {"cell": {"a": 9.511, "b": 3.102, "c": 11.322}, "sites": [["Ca", "4c", 0.2396, 0.25, 0.1564], ["Mo", "4c", 0.0604, 0.25, 0.3844], ["Mo", "4c", 0.0876, 0.25, 0.8985], ["O", "4c", 0.0897, 0.25, 0.5742], ["O", "4c", 0.297, 0.25, 0.8229], ["O", "4c", 0.3792, 0.25, 0.5305], ["O", "4c", 0.4722, 0.25, 0.2839]], "relaxed_in": "r²SCAN+U (U = 2.7 eV on Mo)", "starting_structure": "a calculated one from the Materials Project"}, "ground_state": {"method": "r²SCAN+U", "program": "dft", "energy_above_hull_meV_per_atom": 0}, "notes_on_the_results": {"notes": ["By their coarse meshes of k-points, the list's energies can be several meV off.", "The lowest calculated mixture of competing phases rests on the fitted energy of Mo, with which that metal's compounds are usually off by 0.1 eV for each of its atoms, and seldom by over 0.3. Alloys and other metal-rich compounds of Mo are left out in r²SCAN+U, and one of them might lower the mixture.", "Spins are opposed in all of the Mo1–Mo1 pairs at 3.10 Å and in all of the Mo2–Mo2 pairs at 3.10 Å.", "This is the lowest state found from 64 collinear starts. The list's distances and energies, per Mo, are from rougher runs with fewer k-points, on one structure from earlier in the search, far from the final one. With the two compared states relaxed and with the full k-points, this state lies 120 meV per Mo below parallel spins. The order that is lowest in the list has no final run to set against this one, so the pattern of the opposed spins is in doubt. The list leaves out further states, from −96 up.", "In its magnetic order, a distortion shifts atoms by up to 0.03 Å, which is averaged out in the structure that is given.", "A U works against bonds between atoms of Mo or W, and favours moments in their place: in our tests with r²SCAN, it removed the pairs of MoO₂'s measured structure, and took the real La₂Mo₂O₇ from 9 to 67 meV per atom above the hull. Here such atoms have moments and lie near enough to bond, so those moments, the structure and any gap may be false, and the crystal may seem more stable than it is."]}}